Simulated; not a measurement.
{"defect": "interstitial O", "place": "1.9 Å from the electrode's outer plane at interface 1", "stack": "amorphous ZrO₂ between TiN(001) electrodes", "series": ["Interstitial O, in a stack of amorphous ZrO₂ between TiN(001) electrodes, by its depth", "Interstitial O at the interface, for amorphous ZrO₂ between electrodes, by the electrode", "Interstitials at interface 1, in a stack of amorphous ZrO₂ between TiN(001) electrodes, by the element"], "model": "The clean cell has 286 atoms and an area of 116 Å², with sides of 10.8 and 10.8 Å. It repeats the electrode and the oxide with no vacuum, so it's a shorted capacitor with two interfaces, whose outer planes of metal are 19.0 Å apart. The electrode is 5 atomic planes of rock-salt TiN(001). It has r²SCAN's lattice. The oxide has its exact formula, with no further oxygen for the electrode. So thin a glass lies partly in layers along the electrodes. The learned potential PET-MAD melted the oxide and cooled it over 19 ps to its bulk's density, with springs that kept the electrode whole and the layers from mixing. r²SCAN took the lowest of 2 such stacks, moved oxygen between its faces and its middle to let out a frozen charge, tried 28 local disturbances on it (none of the last round lowered it by over 0.06 eV), and relaxed its atoms and period. It is one model, and a real interface has many structures. A barrier comes from a straight line through the oxide's inner potentials, extended towards the metal, though in a glass they can bend. ", "method": "Plane-wave PAW DFT, with waves that fade out about a cutoff of 510 eV and end at 561, a shifted 2×2×1 k-mesh and 0.2 eV of Gaussian smearing, extrapolated to none. The meta-GGA r²SCAN relaxed all the atoms. The screened hybrid HSE06, the meta-GGA LAK and the GGA PBEsol are single points on its structures. Each functional's last run had a search for lower electronic states, and a free spin unless a note says otherwise. A hybrid gives the oxide the widest gap of these, and is the least suited to the metal. The learned potential PET-MAD tried it in 14 voids of this region, and relaxed 29 more starts around the best. r²SCAN relaxed 4 of the resulting forms. Before r²SCAN's lowest form was chosen, another learned potential relaxed 64 distortions of the best so far, and r²SCAN relaxed 1 of the new forms that it gave. The lattice is the clean stack's. Every formation energy includes r²SCAN's step to a 4×4×1 mesh, which is +0.02 eV. The oxide's band edges are its bulk's in the same functional, lined up by the potential at its inner atoms. A glass's lie in the tails of its bands. The cell is neutral, so any charge on the defect comes from the electrodes, whose Fermi level sets it. Every value is for this cell's 8.6 × 10¹³ defects per cm², with no correction to a lone defect. Inside the oxide that density favours smaller charges, lowers a positive defect's levels and raises a negative one's. No value has vibrations or temperature.", "known_errors": "Against 10 measured barriers for electrons, in stacks with stoichiometric interfaces, HSE06 was 1.34 eV off on average (42% of their size), mostly too low. That failed our check, as it did no better between like cases than predicting no change. Against 8 measured barriers for electrons, in stacks with oxidised interfaces, HSE06 was 0.80 eV off on average (25% of their size), mostly too low. That failed our check, as it did no better between like cases than predicting no change. A defect's shift of the barrier had the measured sign in 9 of 9 cases in HSE06, as a median over sites, though 7 of those medians were under 0.1 eV. No formation energy or size of a shift was checked. Where this model's barriers differ from a real gate's, a defect inside the oxide can take another charge there, and its energy differs by about its charge times that. In r²SCAN, doubling the cell's area (at one k-point) lowered the formation energies of charged defects inside the oxide by 0.07 to 0.21 eV in HfO₂ (four cases, averaging 3.5% of their mean size) and by 0.4 to 0.5 eV in SiO₂ (three, 23%). It moved two in amorphous Al₂O₃ by −0.1 and +0.7 eV, the second of which had rebuilt the small cell's glass, and two at an interface by up to 0.06 eV. A harder search, from other random starts, agreed within 0.02 eV in 22 of 23 sampled cases, and lowered one O vacancy in a glass by 1.4 eV (23%). Both used only PET-MAD. Further starts from another learned potential lowered 5 of 50 cases by over 0.1 eV, by a median of 0.4 eV (19%) and up to 4.8, and the method says whether this case had those. No search annealed, so a lower form can still be missed, above all in a glass.", "notes": ["In r²SCAN Zr203 has left its site, 2.4 Å from the electrode's outer plane at interface 1, for a place 2.3 Å away and 2.3 Å from the electrode's outer plane at interface 1. So the values are of the defect together with that rearrangement.", "In HSE06, LAK, r²SCAN and PBEsol the oxide's inner atoms hold a little charge at the Fermi level, in the tails of the electrode's states or in states of their own.", "In HSE06 and PBEsol the spins of far atoms differ from the clean stack's, which adds noise to that energy."], "conventions": "A formation energy exchanges atoms with O₂ molecules. Edges and peaks count from the Fermi level, and the near atoms' places from the defect, with z rising through the oxide from interface 1 to 2. The barrier runs from the Fermi level to the oxide's conduction edge. The bands' shift fades towards a far electrode because the two are shorted. The barrier's shift follows that of the bands back to the nearer interface, and a positive one raises the electrode's effective work function. A peak is one in the density of Kohn–Sham states on the oxide's atoms near the defect, between −5 and +2.8 eV, and isn't a charge transition level. An orbital of both spins that lay wholly on those atoms would count as two states.", "formation_energy_eV": {"HSE06": -6.1, "LAK": -6.06, "r²SCAN": -6.18, "PBEsol": -5.88}, "shift_of_that_barrier_eV": {"HSE06": 0.08, "LAK": 0.08, "r²SCAN": 0.1, "PBEsol": 0.1}, "agreement_of_the_functionals": {"formation_energy": "the same sign in all, with a spread of 0.30 eV, or 5% of its mean size", "shift_of_the_barrier": "the same sign in all, with a spread of 0.02 eV, or 22% of its mean size"}, "relaxed_structure": {"r²SCAN": {"bonds_angstrom": {"O287": {"Zr203": 2.0, "Ti109": 2.01, "Zr285": 2.09}}, "new_bonds_between_host_atoms_angstrom": {"N115–Zr203": 2.28, "Zr203–O220": 2.16, "Zr203–O255": 2.24}, "broken_bonds_angstrom": {"N106–Zr203": 3.63, "Zr203–O214": 4.57, "Zr203–O247": 4.52, "Zr203–O269": 3.58}, "largest_move_of_a_host_atom_angstrom": {"within 5 Å": 2.31, "beyond": 0.31}, "near_atoms_angstrom": {"O287": [0.0, 0.0, 0.0], "Zr203": [1.96, 0.19, 0.34], "Ti109": [0.02, -0.08, -2.01], "Zr285": [-1.92, -0.51, 0.63], "O269": [-1.03, 2.37], "N107": [-1.98, -0.5, -1.91], "N105": [-0.33, 2.0, -2.0], "O142": [-2.44, 1.47, 0.08], "N115": [2.15, 0.32, -1.93], "O162": [1.84, 0.09, 2.25], "N106": [0.5, -2.16, -2.02], "O247": [-1.63, -2.54, 0.07], "O220": [1.93, 2.35, 0.23], "O132": [2.75, -1.75, 0.13], "O229": [-1.01, 2.25, 2.29], "Ti110": [-2.43, 1.58, -1.95], "Zr190": [0.48, 3.21, 1.49]}}}, "other_minima_without_the_electronic_search": {"r²SCAN": [{"eV_higher": 0.67, "bonded_to": "two Zr and one Ti", "spin_in_the_oxide_muB": 0.3}]}, "electrons": {"HSE06": {"oxide_edges_nearest_the_defect_in_the_clean_stack_eV": {"valence": -4.07}, "those_edges_as_the_layer_of_defects_shifts_them_eV": {"valence": -4.08, "conduction": 0.98}, "peaks_that_it_adds_in_that_gap": "none found", "bader_electrons_gained_by_the_electrode": -0.01, "bader_charges": {"O287": -1.33, "Zr203": 2.6, "Ti109": 1.99, "Zr285": 2.74}, "their_changes_from_the_clean_stack": {"Zr203": 0.64, "Ti109": 0.25, "Zr285": 0.25}, "spin_on_the_near_atoms_muB": 0.01, "shift_of_the_oxide's_bands_eV_by_distance_from_that_interface": {"5 Å": -0.01, "7 Å": 0.0, "10 Å": -0.04, "12 Å": -0.1, "15 Å": -0.12}}, "LAK": {"oxide_edges_nearest_the_defect_in_the_clean_stack_eV": {"valence": -3.36}, "those_edges_as_the_layer_of_defects_shifts_them_eV": {"valence": -3.34, "conduction": 0.76}, "peaks_that_it_adds_in_that_gap": "none found", "bader_electrons_gained_by_the_electrode": -0.05, "bader_charges": {"O287": -1.32, "Zr203": 2.6, "Ti109": 2.0, "Zr285": 2.73}, "their_changes_from_the_clean_stack": {"Zr203": 0.68, "Ti109": 0.24, "Zr285": 0.25}, "spin_on_the_near_atoms_muB": 0.0, "shift_of_the_oxide's_bands_eV_by_distance_from_that_interface": {"5 Å": 0.02, "7 Å": 0.05, "10 Å": 0.04, "12 Å": 0.02, "15 Å": 0.01}}, "r²SCAN": {"oxide_edges_nearest_the_defect_in_the_clean_stack_eV": {"valence": -3.25}, "those_edges_as_the_layer_of_defects_shifts_them_eV": {"valence": -3.21, "conduction": 0.78}, "peaks_that_it_adds_in_that_gap": "none found", "bader_electrons_gained_by_the_electrode": -0.09, "bader_charges": {"O287": -1.3, "Zr203": 2.56, "Ti109": 1.94, "Zr285": 2.69}, "their_changes_from_the_clean_stack": {"Zr203": 0.62, "Ti109": 0.24, "Zr285": 0.25}, "spin_on_the_near_atoms_muB": 0.0, "shift_of_the_oxide's_bands_eV_by_distance_from_that_interface": {"5 Å": 0.03, "7 Å": 0.06, "10 Å": 0.05, "12 Å": 0.03, "15 Å": 0.02}}, "PBEsol": {"oxide_edges_nearest_the_defect_in_the_clean_stack_eV": {"valence": -2.83}, "those_edges_as_the_layer_of_defects_shifts_them_eV": {"valence": -2.79, "conduction": 0.7}, "peaks_that_it_adds_in_that_gap": "none found", "bader_electrons_gained_by_the_electrode": -0.12, "bader_charges": {"O287": -1.25, "Zr203": 2.45, "Ti109": 1.83, "Zr285": 2.58}, "their_changes_from_the_clean_stack": {"Zr203": 0.54, "Ti109": 0.24, "Zr285": 0.25}, "spin_on_the_near_atoms_muB": 0.0, "shift_of_the_oxide's_bands_eV_by_distance_from_that_interface": {"5 Å": 0.04, "7 Å": 0.06, "10 Å": 0.05, "12 Å": 0.03, "15 Å": 0.02}}}, "run_times": ["survey of an interstitial's places with the learned potential PET-MAD (287 atoms): 175 s on 16 vCPUs (Intel Xeon).", "search of the defect's forms with the learned potential PET-MAD (287 atoms): 251 s on 16 vCPUs (Intel Xeon).", "relaxation with r²SCAN, 7 runs (286 to 287 atoms): 113 to 1,344 s each on 16 vCPUs (AMD EPYC, Intel Xeon).", "single point with r²SCAN, 2 runs (286 to 287 atoms): 1,396 to 2,444 s each on 16 vCPUs (AMD EPYC, Intel Xeon).", "relaxations with a learned potential, and not DFT (287 atoms): 14 s on one shared H100.", "single point with r²SCAN, 2 runs (286 to 287 atoms): 660 to 1,244 s each on 32 vCPUs (AMD EPYC).", "single point with HSE06, 2 runs (286 to 287 atoms): 179 to 397 s each on one H200.", "single point with LAK, 2 runs (286 to 287 atoms): 1,544 to 2,735 s each on 16 vCPUs (AMD EPYC, Intel Xeon).", "single point with PBEsol, 2 runs (286 to 287 atoms): 703 to 1,894 s each on 16 vCPUs (AMD EPYC, Intel Xeon)."]}